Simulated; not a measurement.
{"formula": "As2O3", "space_group": "P2_1", "property": "large polarons", "method": {"name": "r²SCAN+rVV10, by Fröhlich's model and Feynman's solution of it, from the band masses, the Born charges and the vibrations at Γ, with the response to a field in r²SCAN", "program": "dft", "known_error": "In our tests on six simple semiconductors and halides, the electrons' coupling lay within 20% of the value that follows from measurements in five (listed by Devreese, arXiv:cond-mat/0004497) and was half of it in CuCl (whose measured phonon we took from memory), and holes, edges of d or f bands and compounds of Pb, Bi or Po weren't tested."}, "notes": ["Spin–orbit coupling is left out. Where an edge is made of the levels of As, other than s levels, it can change that carrier's mass severalfold, and the other values change with the mass.", "Masses are in electron masses, at the polar phonons' energy from each band edge, and α is the Fröhlich coupling. The model leaves out short-range forces, which can trap a carrier whatever its α.", "Here k is in the reciprocal vectors of the cell that is given.", "The remaining notes are on the crystal's structure and ground state.", "The gap in r²SCAN+rVV10 is typically 20 to 30% too narrow, by our tests."], "caution": "The crystal's structure or ground state is in some doubt; see the notes after the results.", "structure": {"cell": {"a": 8.213, "b": 4.505, "c": 8.839, "beta": 102.72}, "sites": [["As", "2a", 0.0805, -0.0198, 0.1238], ["As", "2a", 0.1321, 0.4247, 0.5623], ["As", "2a", 0.368, 1.116, 0.9393], ["As", "2a", 0.4197, 0.5, 0.376], ["O", "2a", 0.0462, 0.7974, 0.9373], ["O", "2a", 0.0733, 0.8062, 0.5356], ["O", "2a", 0.2182, 0.3738, 0.3923], ["O", "2a", 0.2785, 0.1236, 0.1088], ["O", "2a", 0.4601, 0.6737, 0.5658], ["O", "2a", 0.4296, 0.4973, 0.9553]], "relaxed_in": "r²SCAN+rVV10", "starting_structure": "a calculated one from the Materials Project"}, "values": {"electron_frohlich_coupling": 1.96, "electron_polaron_binding_meV": 131, "electron_polaron_mass_m_e": 1.4, "hole_frohlich_coupling": 2.51, "hole_polaron_binding_meV": 166, "hole_polaron_mass_m_e": 2.6, "mean_longitudinal_polar_phonon_meV": 65}, "ground_state": {"method": "r²SCAN+rVV10", "program": "dft", "energy_above_hull_meV_per_atom": 11, "magnetic_order": "none"}, "notes_on_the_results": {"notes": ["ε∞ is 3.71 and ε₀ is 7.11, and 1/ε∞ − 1/ε₀, as a mean over directions, is 0.128. The longitudinal polar modes that screen most lie between 24 and 103 meV. One mean stands for them only roughly.", "Electrons, at a point near k = (0.33, 0, 0.17): the conductivity mass is 0.91, and α uses ⟨√m⟩² = 0.98. Summed over the polar modes, α is 1.96, and with a mean phonon of 65 meV the length √(ħ/2mω) is 7.7 Å. The polaron is bound by 131 meV, and its mass is 1.4. By direction and band, the masses run from about 0.57 to 2.1 or more, so one mass stands for them only roughly. Another valley at a point near k = (0.53, 0.25, −0.45), 0.09 eV further from the gap, is left out.", "Holes, at Γ: the conductivity mass is 1.5, and α uses ⟨√m⟩² = 1.6. Summed over the polar modes, α is 2.51, and with a mean phonon of 64 meV the length √(ħ/2mω) is 6.1 Å. The polaron is bound by 166 meV, and its mass is 2.6.", "The remaining notes are on the crystal's structure and ground state.", "The crystal's relaxation moved far from the starting structure.", "The crystal lies 11 meV per atom above another structure of this formula, a measured one (COD 9009693) in space group P2_1/c."]}, "run_times": {"this_property": ["r²SCAN+rVV10 finite-difference Γ-point phonons with their ground state (20 atoms, 32 k-points): 2.4 min on 16 vCPUs (AMD EPYC).", "r²SCAN DFPT permittivity and Born charges with their ground state (20 atoms, 32 k-points, further k-points of its own for the field's response): 34 s on 4 vCPUs (Intel Xeon 6975P-C).", "r²SCAN+rVV10 single point with band energies, 3 runs (20 atoms, 32 k-points): from 6 s (bands at 15 k-points) to 51 s (bands at 197 k-points) on 16 vCPUs, summing to 78 s.", "r²SCAN+rVV10 single point with band energies, 3 runs (20 atoms, 32 k-points): from 14 s (bands at 1 k-point) to 19 s (bands at 9 k-points) on 4 vCPUs (Intel Xeon), summing to 51 s.", "Together these used 65 vCPU-minutes."]}}